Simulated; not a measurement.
{"formula": "Pr3Pt3Sb4", "space_group": "I-43d", "property": "plasma frequency and Fermi velocity", "method": {"name": "r²SCAN", "program": "Our DFT code and BoltzTraP2 26.3.1", "known_error": "In our tests on 28 metals, its plasma frequencies missed the measured ones by 13% in the median and were mostly too high, most of all in the magnets Fe and FeSn, at 1.7 and 2.6 times the measured."}, "notes": ["BoltzTraP2 interpolated the bands from 286 irreducible k-points. The sums over the Fermi surface are at 300 K, without spin–orbit coupling. The plasma frequency is Drude's, unscreened. All electrons are taken to have one mean free path λ, which isn't calculated. Correlations that make electrons heavier are left out.", "The remaining notes are on the crystal's structure and ground state.", "Pr is calculated as trivalent, with its 4f electrons held in the core, so their moment and levels are left out. Its PAW file is pslibrary's, regenerated with an added f projector that was set by agreement with VASP.", "The ground state's values with spin–orbit coupling are our DFT code's without it, plus the changes that VASP finds in r²SCAN, since our DFT code can't add it with our PAW files that hold 4f electrons in the core."], "caution": "The crystal's structure or ground state is in some doubt; see the notes after the results.", "values": {"plasma_frequency_eV": 1.44, "rms_fermi_velocity_1e5_m_per_s": 1.71, "resistivity_times_mean_free_path_1e-16_ohm_m2": 46.1}, "structure": {"cell": {"a": 9.991}, "sites": [["Pr", "12a", 0.375, 0, 0.25], ["Pt", "12b", 0.875, 0, 0.25], ["Sb", "16c", 0.0783, 0.0783, 0.0783]], "relaxed_in": "r²SCAN", "starting_structure": "a calculated one from the Materials Project"}, "ground_state": {"method": "r²SCAN", "program": "our DFT code", "energy_above_hull_meV_per_atom": 38, "magnetic_order_without_4f_moments": "none"}, "notes_on_the_results": {"notes": ["On their own k-mesh, these sums have 0.68 states per eV and atom at the Fermi level.", "The remaining notes are on the crystal's structure and ground state.", "Spin–orbit coupling takes the ground state's density of states at the Fermi level from 0.70 to 0.50 per eV per atom. So large a change may come from a sharp peak, and is then unreliable."]}, "run_times": {"this_property": ["Our DFT code, r²SCAN single point with band energies, 9 runs (20 atoms, 5×5×5 k-mesh): from 14 s (bands at 16 k-points) to 3.8 min (bands at 320 k-points) on 16 vCPUs (AMD EPYC), summing to 16 min.", "BoltzTraP2, band interpolation and Boltzmann transport, 5 runs (20 atoms, 10 bands): from 4 s (16 irreducible k-points) to 6 s (286 irreducible k-points) on 4 vCPUs (AMD EPYC), summing to 22 s.", "Together these used 4.2 vCPU-hours."]}}